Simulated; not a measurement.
{"formula": "InTaSe2", "space_group": "P-6m2", "property": "surface energy and work function", "of": {"face": "(1 0 -1 1)", "terminations": ["In, with Se at 0.91 Å beneath it as cut", "Ta, with Se at 0.44 Å beneath it as cut"]}, "method": {"name": "r²SCAN on a slab", "program": "dft", "known_error": "In our r²SCAN tests, work functions were 0.2 eV too low on average and up to 0.7 (37 faces of 16 crystals), and five elements' mean surface energies within 21% of measurement; compounds' are untested."}, "notes": ["The surface stress is rough: in our test on one face of a metal, it went from 0.8 to 1.9 N/m with the mesh and the thickness.", "The cut breaks 5.9 In–In (3.43 Å), 5.9 Ta–Se (2.59 Å), 5.9 Ta–Ta (3.43 Å) and 3.0 In–Se (3.01 Å) bonds per nm², for the two new faces together.", "The slab's two sides differ, so its energy and stress are their means, and any pair of numbers is in the order of the terminations.", "The slab is bare and stoichiometric. A learned potential (PET-OMat) chose its cut and starting positions, from which r²SCAN relaxed it, with its middle held. A reconstruction may have been missed, and no other thickness was tried.", "The values leave out spin–orbit coupling."], "caution": "Some of these results are doubtful; see the notes after them.", "values": {"mean_surface_energy_J_per_m2": 0.69, "work_function_eV": [4.59, 3.61], "mean_tensile_surface_stress_averaged_over_directions_N_per_m": -0.2, "outer_atoms_move_out_from_slab_middle_A": [{"In": -1.59}, {"Ta": -0.4}]}, "structure": {"cell": {"a": 3.435, "c": 9.345}, "sites": [["In", "1a", 0, 0, 0], ["Ta", "1d", "1/3", "2/3", 0.5], ["Se", "2g", 0, 0, 0.3225]], "relaxed_in": "r²SCAN", "starting_structure": "a calculated one from the Materials Project", "slab": {"atoms": 24, "thickness_A": 17.0, "surface_cell": {"a": 3.43, "b": 9.96, "gamma": 80.1}}}, "ground_state": {"method": "r²SCAN", "program": "dft", "energy_above_hull_meV_per_atom": 0, "magnetic_order": "none"}, "notes_on_the_results": {"notes": ["Relaxing moves In atoms by up to 1.6 Å, so the values are of a face that has rearranged, and may no longer end as it was cut.", "The final run, on a finer mesh than the relaxation's, leaves forces of up to 0.11 eV/Å, so the moves are rough.", "Another cut of this face gives 0.58 J/m², as the mean of its two sides."]}, "run_times": {"this_property": ["The learned potential PET-OMat, first guess at the structure, which DFT may not use (4 atoms): 10 s on 4 vCPUs (AMD EPYC).", "The learned potential PET-OMat, screening and relaxations of candidate slabs, 3 runs (at most 112 atoms): from 46 s (1 face) to 2.0 min (12 faces) on 16 vCPUs (Intel Xeon), summing to 4.0 min.", "r²SCAN relaxation in a fixed cell (8 atoms, 121 k-points, cell with vacuum, 4 steps): 20 s on 4 vCPUs (AMD EPYC).", "r²SCAN relaxation in a fixed cell, 4 runs (cell with vacuum): from 91 s (24 atoms, 44 k-points, 6 steps) to 3.9 min (40 atoms, 24 k-points, 10 steps) on 16 vCPUs (AMD EPYC), summing to 11 min.", "r²SCAN single point, 2 runs: 19 s (8 atoms, 256 k-points, cell with vacuum) and 84 s (4 atoms, 2,208 k-points) on 4 vCPUs (AMD EPYC).", "r²SCAN single point, 7 runs: from 29 s (8 atoms, 1,056 k-points) to 2.6 min (48 atoms, 48 k-points, cell with vacuum) on 16 vCPUs (AMD EPYC), summing to 9.5 min.", "r²SCAN single point (4 atoms, 1,792 k-points): 18 s on 4 vCPUs (AMD EPYC).", "Together these used 6.7 vCPU-hours.", "These runs were for 5 cuts of its faces together."]}}